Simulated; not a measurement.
{"material": "amorphous Si₃₄Al₂₃B₂₂Li₂₁ oxide", "family": "silicate glasses and oxynitrides", "design": {"base": "Si", "second": "Al", "second_percent": 23, "third": "Li", "third_percent": 21, "fourth": "B", "fourth_percent": 22, "nitrogen": 0}, "nominal_atomic_percent": {"Al": 9.35, "B": 8.94, "Li": 8.54, "O": 59.35, "Si": 13.82}, "method": "One cell of this glass, which learned potentials quenched from the melt and DFT then relaxed. One cell's values scatter about the glass's. Springs kept the hot anions from pairing. So fast a quench leaves more disorder than a real glass has, and the composition may really crystallise or unmix. VASP then calculated the cells in r²SCAN+rVV10 at one k-point, without spin. A cell counts as relaxed if no force is over 0.15 eV/Å. A learned potential proposes how the ions follow a strain or a field, and directions in which it slides are pinned. That can leave one cell's modulus a fifth too high. The moduli are Voigt's averages, an upper bound. Neighbours are counted within 1.32 times the cation's usual distance to its three nearest anions, and their means are over the cations. The mean bond length averages each kind of bond's median. The formation energy is from the elements' crystals and molecules, whose runs had their own cutoff and k-meshes, with no correction. The electrons' responses are plain r²SCAN's. The spectrum is of independent electrons on a finer mesh, with the empty bands raised by HSE06's shift. Tauc's line is fitted where α is 30,000 to 200,000 per cm, and no gap is given where it ends well below the cells' lowest transitions. The index is at 633 nm, from ε∞ in a finite field, with that spectrum's dispersion.", "check_against_measurements": {"summary": "Against measurements on dense films and bulk glasses of oxides and oxynitrides, this method's mean error, and its root-mean-square error in a change, were: density 1% low and 5% (45 cases); Young's modulus 18% low and 21% (29 cases); index 1% high and 3% (34 cases); dielectric constant κ 3% low and 37% (76 cases); Tauc gap 13% low and 23% (31 cases, and 1 with no value). Over amorphous materials of all sorts, they were 1% high and 2% for 50 bond lengths, and 1% high and 13% for 53 coordination numbers. No formation energy or thermal conductivity was compared.", "properties": {"density": {"bar": "met", "least_change_taken_as_resolved": "12%"}, "Young's modulus": {"bar": "missed, with an error in a change of 21% (23% among films), against a bar of 11% and 64% for predicting no change", "least_change_taken_as_resolved": "26%"}, "refractive index": {"bar": "missed, with an error in a change of 4.1% among films, against a bar of 3.5% and 19% for predicting no change", "least_change_taken_as_resolved": "7%"}, "dielectric constant κ": {"bar": "missed, with an error in a change of 37% (45% among films), against a bar of 15% and 90% for predicting no change", "least_change_taken_as_resolved": "57%"}, "Tauc gap": {"bar": "missed, with an error in a change of 23%, against a bar of 9% and 39% for predicting no change", "least_change_taken_as_resolved": "26%"}, "mean bond length": {"bar": "missed, with an error in a change of 2.7% among films, against a bar of 2% and 22% for predicting no change", "least_change_taken_as_resolved": "4%"}, "mean coordination number": {"bar": "missed, with an error in a change of 13% (15% among films), against a bar of 10% and 69% for predicting no change", "least_change_taken_as_resolved": "17%"}}}, "atoms_in_the_cell": {"Al": 9, "B": 9, "Li": 8, "O": 59, "Si": 14}, "density_g_per_cm3": 2.416, "youngs_modulus_gpa": 62.33, "mean_coordination": 3.875, "mean_bond_length_angstrom": 1.712, "formation_energy_ev_per_atom": -2.872, "bulk_modulus_gpa": 37.531, "shear_modulus_gpa": 25.478, "failures": [], "structure_from_the_learned_potential": {"cubic_cell_side_angstrom": 10.616, "positions_angstrom": {"Al": [[0.08, 5.973, 6.018], [3.742, 6.011, 2.291], [10.233, 4.14, 10.555], [8.511, 9.505, 7.044], [6.407, 0.795, 7.275], [1.746, 1.602, 3.405], [8.118, 7.166, 4.332], [1.851, 10.387, 9.313], [1.436, 6.654, 0.532]], "B": [[3.807, 3.477, 7.481], [10.529, 7.248, 3.499], [7.274, 2.635, 1.982], [9.389, 7.301, 10.245], [9.146, 5.611, 2.227], [4.675, 9.549, 5.94], [6.36, 2.961, 5.67], [1.165, 9.391, 4.147], [1.809, 2.058, 7.676]], "Li": [[1.997, 3.58, 1.048], [5.675, 8.19, 7.675], [6.566, 4.88, 3.748], [6.999, 7.338, 1.824], [4.47, 1.586, 9.28], [0.032, 9.24, 1.449], [2.454, 7.116, 8.322], [9.641, 1.627, 7.851]], "O": [[10.54, 7.661, 0.241], [0.54, 8.444, 3.298], [7.327, 2.085, 0.737], [5.724, 1.976, 6.177], [2.435, 1.722, 1.791], [2.066, 9.135, 8.091], [8.033, 5.896, 2.988], [3.303, 4.219, 6.484], [5.854, 4.313, 10.478], [10.308, 6.356, 2.503], [4.418, 0.001, 2.125], [1.584, 10.496, 3.549], [3.155, 2.353, 7.991], [6.607, 10.584, 3.66], [1.117, 5.027, 10.601], [6.185, 3.437, 2.281], [9.388, 6.493, 9.163], [9.133, 4.774, 1.179], [7.983, 8.9, 5.451], [1.175, 1.106, 8.353], [6.98, 3.914, 5.214], [8.088, 0.565, 6.988], [4.341, 6.041, 3.937], [9.149, 0.234, 4.098], [4.964, 6.722, 1.145], [7.146, 5.281, 8.361], [5.241, 8.391, 3.361], [3.285, 0.215, 10.259], [4.578, 8.137, 5.889], [9.59, 0.572, 1.618], [4.98, 3.756, 8.107], [9.901, 6.994, 4.738], [2.58, 2.681, 4.473], [9.277, 5.407, 6.804], [6.369, 1.335, 8.956], [4.32, 10.293, 4.843], [1.067, 7.046, 7.001], [8.101, 7.77, 0.079], [5.263, 10.057, 7.047], [0.594, 10.392, 10.531], [4.754, 6.179, 9.018], [1.163, 2.764, 6.714], [2.237, 6.715, 2.045], [7.155, 10.162, 0.064], [9.012, 1.056, 9.676], [0.214, 2.515, 0.291], [6.577, 6.711, 4.988], [1.09, 4.879, 5.159], [10.153, 9.23, 7.374], [8.129, 8.48, 3.066], [4.618, 2.13, 0.519], [0.131, 2.247, 3.391], [8.182, 2.412, 2.94], [2.852, 7.398, 10.161], [1.371, 9.153, 5.471], [3.783, 4.345, 1.641], [7.475, 8.79, 8.303], [9.352, 3.919, 9.036], [5.494, 8.39, 9.862]], "Si": [[5.1, 10.008, 3.439], [2.007, 3.66, 5.589], [10.243, 1.036, 0.184], [5.072, 3.596, 1.079], [3.61, 0.936, 1.057], [4.449, 7.193, 10.312], [8.784, 5.235, 8.306], [7.966, 9.762, 4.038], [9.464, 1.418, 3.021], [0.972, 8.674, 6.969], [7.09, 8.768, 9.865], [5.733, 4.88, 8.981], [5.137, 7.265, 4.574], [7.435, 1.046, 10.136]]}}, "structure_relaxed_by_dft": {"cubic_cell_side_angstrom": 10.6, "positions_angstrom": {"Al": [[0.082, 5.956, 5.993], [3.723, 5.998, 2.3], [10.204, 4.137, 10.538], [8.503, 9.484, 7.043], [6.401, 0.79, 7.264], [1.755, 1.598, 3.386], [8.098, 7.151, 4.345], [1.863, 10.353, 9.287], [1.419, 6.665, 0.554]], "B": [[3.83, 3.471, 7.441], [10.505, 7.233, 3.473], [7.272, 2.648, 1.982], [9.372, 7.306, 10.234], [9.106, 5.582, 2.223], [4.643, 9.534, 5.949], [6.374, 2.961, 5.669], [1.168, 9.372, 4.134], [1.828, 2.046, 7.644]], "Li": [[1.971, 3.56, 1.024], [5.645, 8.171, 7.681], [6.535, 4.864, 3.754], [6.979, 7.316, 1.827], [4.47, 1.574, 9.255], [0.034, 9.249, 1.455], [2.472, 7.069, 8.309], [9.627, 1.618, 7.808]], "O": [[10.521, 7.673, 0.248], [0.524, 8.436, 3.28], [7.337, 2.105, 0.733], [5.728, 1.973, 6.162], [2.428, 1.708, 1.768], [2.083, 9.102, 8.069], [8.001, 5.881, 2.994], [3.312, 4.217, 6.451], [5.841, 4.323, 10.456], [10.271, 6.339, 2.479], [4.415, 10.592, 2.121], [1.59, 10.482, 3.542], [3.178, 2.345, 7.958], [6.589, 10.562, 3.676], [1.09, 5.043, 0.0], [6.173, 3.444, 2.278], [9.376, 6.501, 9.149], [9.092, 4.735, 1.18], [7.972, 8.875, 5.453], [1.195, 1.09, 8.322], [7.002, 3.918, 5.229], [8.083, 0.56, 6.97], [4.319, 6.016, 3.946], [9.141, 0.228, 4.097], [4.948, 6.714, 1.162], [7.132, 5.321, 8.355], [5.218, 8.369, 3.378], [3.299, 0.199, 10.23], [4.55, 8.117, 5.904], [9.595, 0.576, 1.621], [4.998, 3.772, 8.067], [9.887, 6.974, 4.72], [2.606, 2.672, 4.442], [9.258, 5.416, 6.787], [6.373, 1.344, 8.939], [4.285, 10.275, 4.846], [1.074, 7.01, 6.988], [8.077, 7.757, 0.088], [5.241, 10.049, 7.053], [0.613, 10.377, 10.51], [4.719, 6.186, 9.01], [1.179, 2.757, 6.68], [2.225, 6.726, 2.066], [7.142, 10.159, 0.077], [9.012, 1.05, 9.657], [0.225, 2.521, 0.28], [6.559, 6.693, 5.005], [1.094, 4.871, 5.127], [10.144, 9.192, 7.36], [8.115, 8.461, 3.068], [4.623, 2.124, 0.514], [0.144, 2.249, 3.394], [8.171, 2.408, 2.949], [2.828, 7.406, 10.167], [1.381, 9.115, 5.454], [3.763, 4.344, 1.626], [7.46, 8.785, 8.301], [9.324, 3.923, 9.019], [5.478, 8.386, 9.866]], "Si": [[5.08, 9.989, 3.448], [2.021, 3.656, 5.551], [10.245, 1.037, 0.181], [5.061, 3.598, 1.071], [3.615, 0.925, 1.046], [4.426, 7.195, 10.317], [8.768, 5.249, 8.291], [7.954, 9.744, 4.041], [9.456, 1.42, 3.029], [0.982, 8.64, 6.953], [7.073, 8.765, 9.864], [5.719, 4.897, 8.961], [5.114, 7.242, 4.592], [7.435, 1.057, 10.126]]}}, "run_times": ["melt and quench on the learned potential PET-MAD-S 1.6 (with VASP's single points, to correct its pressure), 6 runs (99 to 103 atoms): 6,355 to 7,260 s each on 4 vCPUs (AMD EPYC, Intel Xeon).", "r²SCAN+rVV10 relaxation in VASP, 6 runs (99 to 103 atoms): 197 to 333 s each on 16 vCPUs (AMD EPYC).", "r²SCAN response to a field in VASP, 4 runs (99 to 103 atoms): 1,161 to 3,695 s each on 16 vCPUs (AMD EPYC).", "r²SCAN+rVV10 force constants in VASP, 4 runs (99 to 103 atoms): 403 to 644 s each on 16 vCPUs (AMD EPYC, Intel Xeon).", "r²SCAN+rVV10 elastic constants in VASP, 6 runs (99 to 103 atoms): 597 to 985 s each on 16 vCPUs (AMD EPYC, Intel Xeon).", "HSE06 levels in VASP, 4 runs (99 to 103 atoms): 110 to 113 s each on 16 vCPUs (AMD EPYC, Intel Xeon).", "r²SCAN optical spectrum in VASP, 4 runs (99 to 103 atoms): 379 to 592 s each on 16 vCPUs (AMD EPYC, Intel Xeon).", "r²SCAN response to a field in VASP (again, by damped steps, as the Born charges had missed their sum rule) (103 atoms): 1,988 s on 16 vCPUs (AMD EPYC)."]}